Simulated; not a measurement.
{"formula": "Ba2Ir3PdSb4", "space_group": "P-4m2", "property": "Mössbauer parameters", "of": {"nucleus": "121Sb"}, "method": {"name": "r²SCAN", "program": "dft", "known_error": "In our tests its isomer shifts missed 16 measured ones by 0.5 mm/s on average, and its quadrupole couplings missed 83 measured ones of various elements, three of them Sb's, by 10% in the median."}, "notes": ["The parameters are for atoms at rest. Velocities are for the γ ray of 37.13 keV. The coupling is eQVzz, for the ground level's tabulated quadrupole moment Q of −543 mb (Stone, IAEA, INDC(NDS)-0833, 2021). A site's number counts its element's sites in the structure's order.", "The isomer shift is against InSb, from the density at the nucleus by a straight line that is fitted to the measured shifts of 16 sites. In our tests that line put InSb itself at +0.47 mm/s, and not at zero. How well it ranks similar crystals hasn't been tested.", "Spin–orbit coupling is left out, which can move the gradients at and beside Ir and Sb. In our tests it moved some heavy elements' by next to nothing, and Bi's in Bi₂Se₃ by over half."], "structure": {"cell": {"a": 4.738, "c": 10.439}, "sites": [["Ba", "2g", 0, 0.5, 0.2494], ["Ir", "1a", 0, 0, 0], ["Ir", "2g", 0, 0.5, 0.6174], ["Pd", "1b", 0.5, 0.5, 0], ["Sb", "1c", 0.5, 0.5, 0.5], ["Sb", "1d", 0, 0, 0.5], ["Sb", "2g", 0, 0.5, 0.8734]], "relaxed_in": "r²SCAN", "starting_structure": "a calculated one from the Alexandria database"}, "values": {"sites": {"Sb1": {"isomer_shift_mm_per_s": 1.47, "quadrupole_coupling_mm_per_s": 6.4, "Vzz_1e21_V_per_m2": -14.6, "asymmetry": 0, "Vzz_axis": "along c"}, "Sb2": {"isomer_shift_mm_per_s": 1.36, "quadrupole_coupling_mm_per_s": 6.27, "Vzz_1e21_V_per_m2": -14.3, "asymmetry": 0, "Vzz_axis": "along c"}, "Sb3": {"isomer_shift_mm_per_s": 1.41, "quadrupole_coupling_mm_per_s": -0.71, "Vzz_1e21_V_per_m2": 1.62, "asymmetry": 0.57, "Vzz_axis": "at right angles to c"}}, "mean_isomer_shift_mm_per_s": 1.41}, "ground_state": {"method": "r²SCAN", "program": "dft", "energy_above_hull_meV_per_atom": 27, "magnetic_order": "none"}, "notes_on_the_results": {"notes": ["By Löwdin's projections, Sb1's valence shell holds 1.52 s and 3.28 p electrons, of which the p orbital along the axis of Vzz holds 1.21 electrons, and the two across it 1.04 each on average; Sb2's valence shell holds 1.53 s and 3.28 p electrons, of which the p orbital along the axis of Vzz holds 1.20 electrons, and the two across it 1.04 each on average; Sb3's valence shell holds 1.53 s and 3.38 p electrons, of which the p orbital along the axis of Vzz holds 1.14 electrons, and the two across it 1.12 each on average. These counts move charge from anions to cations, so they compare only between sites with like neighbours, and to about 0.03 electron. In our tests an imbalance of under 0.2 electron followed the gradient poorly. In a few test crystals an s electron was worth about −19 mm/s of shift, and a p electron +1."]}, "run_times": {"this_property": ["r²SCAN single point with electric field gradients (10 atoms, 1,690 k-points): 31 s on 16 vCPUs (AMD EPYC).", "r²SCAN single point with electric field gradients (10 atoms, 768 k-points): 58 s on 4 vCPUs (AMD EPYC).", "r²SCAN single point (10 atoms, 384 k-points): 47 s on 4 vCPUs (AMD EPYC).", "Together these used 15 vCPU-minutes."]}}